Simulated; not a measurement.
{"film": "organosilicate glass (SiCOH) with one methyl group to three Si", "guest": "Ru", "method": "Plane-wave PAW DFT in our DFT code, at Γ, in fixed periodic cells with one added atom of the guest. Many starts were proposed by a learned potential, and r²SCAN found every structure here, with a cutoff of 330 eV, coarse grids and a held total spin. Energies are single points at those structures, with a free spin and the program's search for lower electronic states, in r²SCAN, r²SCAN+rVV10 and PBEsol at 570 eV, and in HSE06 and DD-PBE0 at 510 eV. (The cutoffs are smooth, and the program's warnings quote their upper ends, 10% higher.) Another method may prefer another site, spin or path than r²SCAN's. DD-PBE0 is PBE0 with 1/ε∞ of exact exchange, here 0.48. A full shell with a wide gap was tested for a magnetic state only in r²SCAN. There is no spin–orbit coupling, and no thermal or zero-point term. A cell's highest filled and lowest empty Kohn–Sham levels are given where they lie at the guest, shifted for its images, which can put them outside the gap.", "cells": "The film is modelled by 5 periodic cells, with no surface, which were chosen from 12 for a low energy and a wide gap. Each was built from chosen groups, with no dangling bond, by Wooten, Winer and Weaire's bond switching on our own rough springs, at a chosen 1.72 g/cm³, so its chemistry is assumed, and a deposited film has more defects. The learned potential PET-MAD-S 1.6 then relaxed each, with or without a brief anneal, and kept whichever of 60 or more local disturbances lowered it, and r²SCAN+rVV10 relaxed it to zero stress. This record uses 3 of them.", "check_against_measurements": "We found no measured energy of solution or charge level to check these against. Ten ions' bonds in silica, two silicate glasses and As₂Se₃ were a mean of 3.7% from those in X-ray absorption, and mostly too long, which missed our mark of 3%. The measured ions have compensating charges nearby, which these lack, and six are in a glass of another composition.", "known_errors": "Cells scatter by a median 0.14 eV, and in 10 trials another seed's first search moved the stablest energy by a mean of 0.15 eV (each about 6% of a typical one), and at worst by 0.65 eV. In cells four times as large, 9 energies at charge +1 moved by a mean of 0.02 eV (about 1%), 16 at +2 by 0.10 eV (2%), and 10 at higher charges by 0.25 eV (5%), and at worst by 0.53 eV. About a tenth of charged sites have a potential that is centred away from the guest, and can be further off. VASP's r²SCAN, at the same structures, differed from 21 energies of solution by a mean of 0.04 eV (1.5%). A search twice as hard found a site over 0.1 eV lower for 16 of 81 charges, and ended that much higher for 3. Real films have rarer and deeper sites, and other defects, than a few small cells do, and their density may differ.", "film_alone": {"atoms_in_a_cell": {"Si": 30, "C": 10, "O": 55, "H": 30}, "density_g_per_cm3": 1.79, "r²SCAN_permittivity_at_Γ_as_a_median_of_three_cells": {"static": 3.27, "optical": 2.07}, "gap_at_Γ_eV": {"r²SCAN": 6.36, "r²SCAN+rVV10": 6.22, "PBEsol": 5.68, "HSE06": 7.25, "DD-PBE0": 10.12}}, "definitions": "An energy of solution is that of moving one atom from its own crystal (hcp Ru, relaxed in each semilocal method on a dense mesh), or from the vacuum, to the lowest site found in a cell. Any electrons go to or from the middle of that method's gap. A real contact sets another Fermi level, and each eV higher adds the charge × 1 eV, so a negative energy needn't mean that the metal dissolves. A charge is the whole cell's, and needn't be the guest's oxidation state. Its images are corrected by Kumagai and Oba's scheme. Charges from −1 to +2 were tried. A learned potential relaxed over 100 starts in a cell, in its voids and its bonds, and at each charge r²SCAN relaxed the lowest few and some others. The guest replaces no atom, so a slow reaction with the film could end lower. A charge has values only if r²SCAN leaves no loose electron, hole or spin in the film in at least half of the cells, though the film's own bonds may take up or give a pair of electrons. A level under 0 or over the gap lies in a band. Two of the film's atoms count as bonded up to 0.33 Å over their covalent radii's sum, unless both are Si, Ge, B or P and they share two or more N, O or C neighbours. A bond is listed as broken or made only if their distance also changes by over 0.5 Å, and a metal's contacts with metals, Si or Ge aren't listed.", "stablest_charge_at_mid-gap": {"r²SCAN": "0", "r²SCAN+rVV10": "0", "PBEsol": "0", "HSE06": "0", "DD-PBE0": "+1"}, "its_mean_energy_of_solution_eV": {"from_its_crystal": {"r²SCAN": 4.21, "r²SCAN+rVV10": 4.3, "PBEsol": 4.6}, "from_the_free_atom": {"PBEsol": -3.17, "DD-PBE0": -1.63}}, "references'_moments_μB": {"the_free_atom": 4.0}, "mean_charge_levels_over_the_valence_edge_eV": {"r²SCAN": {"+2/+1": 1.14, "+1/0": 2.51, "0/−1": 4.97}, "r²SCAN+rVV10": {"+2/+1": 1.17, "+1/0": 2.55, "0/−1": 4.93}, "PBEsol": {"+2/0": 1.4, "0/−1": 4.54}, "HSE06": {"+2/+1": 1.83, "+1/0": 3.48, "0/−1": 5.73}, "DD-PBE0": {"+2/+1": 3.32, "+1/0": 6.17, "0/−1": 7.49}}, "methods_agree_on": {"the_stablest_charge": false, "the_sign_from_its_crystal": true, "the_sign_from_the_free_atom": true}, "by_charge": {"−1": {"mean_from_its_crystal_eV": {"r²SCAN": 6.0, "r²SCAN+rVV10": 6.12, "PBEsol": 6.29}, "r²SCAN_lowest_sites": {"cell 1": {"from_its_crystal_eV": 5.71, "charge_correction_in_that_eV": 0.5, "film's_bonds_changed": {"broken": {"Si–C": 1, "C–H": 1}}, "neighbours_Å": "H 1.57, C 2.10, Si 2.19, C 2.22, O 2.61", "guest's_Bader_charge_e": -0.12, "cell's_moment_μB": 1.0, "guest's_Hirshfeld_moment_μB": 0.86, "highest_filled_level": {"over_the_film's_valence_edge_eV": 4.63, "share_on_the_guest": 0.71}, "lowest_empty_level": {"over_the_film's_valence_edge_eV": 6.32, "share_on_the_guest": 0.7}, "atoms_within_3.6_Å_of_the_guest_xyz": "H 0.93 -0.69 -1.06; C -0.75 -1.93 0.37; Si -0.78 -0.03 -2.05; C 1.34 1.77 -0.05; H -1.77 -1.76 0.76; O -0.38 1.50 2.11; H -0.17 -2.38 1.18; H 0.90 2.46 -0.78; H -0.82 -2.67 -0.44; H 2.38 1.60 -0.33; Si 1.08 2.21 1.66; O -0.23 1.23 -3.03; O -2.45 0.13 -2.18; O -0.57 -1.32 -3.09; H 3.41 -0.92 0.38"}, "cell 3": {"charge_correction_in_that_eV": 0.45, "film's_bonds_changed": {"broken": {"Si–C": 1}}, "neighbours_Å": "C 2.05, O 2.19, Si 2.21, Si 2.43", "guest's_Bader_charge_e": -0.5, "cell's_moment_μB": 1.0, "guest's_Hirshfeld_moment_μB": 0.95, "highest_filled_level": {"over_the_film's_valence_edge_eV": 4.82, "share_on_the_guest": 0.76}, "lowest_empty_level": {"over_the_film's_valence_edge_eV": 6.37, "share_on_the_guest": 0.77}, "atoms_within_3.6_Å_of_the_guest_xyz": "C -1.89 0.66 -0.43; O 2.04 -0.73 -0.33; Si -1.02 -0.47 1.90; Si 1.13 -2.16 -0.06; H -1.67 1.69 -0.78; H -2.20 0.08 -1.32; H -2.76 0.72 0.23; O 0.21 -2.70 -1.34; O -2.30 -1.56 1.77; O -1.64 0.79 2.79; Si 3.35 0.12 0.13; O 0.76 -2.98 1.34; O -0.16 -1.27 3.13; H 1.19 2.39 2.16; H -0.51 2.83 2.03; O 3.12 1.66 -0.37"}}}, "0": {"mean_from_its_crystal_eV": {"r²SCAN": 4.21, "r²SCAN+rVV10": 4.3, "PBEsol": 4.6}, "r²SCAN_lowest_sites": {"cell 1": {"from_its_crystal_eV": 4.02, "film's_bonds_changed": {"broken": {"Si–C": 1, "C–H": 1}}, "neighbours_Å": "H 1.56, C 1.99, C 2.02, O 2.41", "guest's_Bader_charge_e": 0.09, "cell's_moment_μB": 0, "highest_filled_level": {"over_the_film's_valence_edge_eV": 2.46, "share_on_the_guest": 0.76}, "lowest_empty_level": {"over_the_film's_valence_edge_eV": 4.88, "share_on_the_guest": 0.45}}, "cell 2": {"film's_bonds_changed": {"broken": {"Si–C": 1, "C–H": 1}}, "neighbours_Å": "H 1.58, C 1.79, Si 2.23, O 2.24, O 2.56", "guest's_Bader_charge_e": -0.04, "cell's_moment_μB": 0, "highest_filled_level": {"over_the_film's_valence_edge_eV": 2.84, "share_on_the_guest": 0.71}, "lowest_empty_level": {"over_the_film's_valence_edge_eV": 5.26, "share_on_the_guest": 0.41}}}}, "+1": {"mean_from_its_crystal_eV": {"r²SCAN": 4.88, "r²SCAN+rVV10": 4.86, "PBEsol": 6.05}, "r²SCAN_lowest_sites": {"cell 1": {"from_its_crystal_eV": 4.93, "charge_correction_in_that_eV": 0.46, "film's_bonds_changed": "none", "neighbours_Å": "H 2.08, O 2.40, O 2.45, O 2.54, O 2.58, O 2.70", "guest's_Bader_charge_e": 0.79, "cell's_moment_μB": 3.0, "guest's_Hirshfeld_moment_μB": 2.69, "highest_filled_level": {"over_the_film's_valence_edge_eV": 1.86, "share_on_the_guest": 0.84}, "lowest_empty_level": {"over_the_film's_valence_edge_eV": 3.38, "share_on_the_guest": 0.85}}, "cell 2": {"charge_correction_in_that_eV": 0.45, "film's_bonds_changed": "none", "neighbours_Å": "O 2.28, O 2.35, O 2.39, O 2.62", "guest's_Bader_charge_e": 0.78, "cell's_moment_μB": 3.0, "guest's_Hirshfeld_moment_μB": 2.71, "highest_filled_level": {"over_the_film's_valence_edge_eV": 2.12, "share_on_the_guest": 0.87}, "lowest_empty_level": {"over_the_film's_valence_edge_eV": 3.76, "share_on_the_guest": 0.81}}, "cell 3": {"charge_correction_in_that_eV": 0.47, "film's_bonds_changed": "none", "neighbours_Å": "H 2.20, O 2.32, O 2.39, O 2.41, O 2.61", "guest's_Bader_charge_e": 0.78, "cell's_moment_μB": 3.0, "guest's_Hirshfeld_moment_μB": 2.7, "highest_filled_level": {"over_the_film's_valence_edge_eV": 1.94, "share_on_the_guest": 0.85}, "lowest_empty_level": {"over_the_film's_valence_edge_eV": 3.67, "share_on_the_guest": 0.79}}}}, "+2": {"mean_from_its_crystal_eV": {"r²SCAN": 6.92, "r²SCAN+rVV10": 6.8, "PBEsol": 7.49}, "r²SCAN_lowest_sites": {"cell 1": {"from_its_crystal_eV": 6.99, "charge_correction_in_that_eV": 1.77, "film's_bonds_changed": "none", "neighbours_Å": "H 1.83, O 2.19, O 2.20, O 2.20, O 2.25, O 2.41", "guest's_Bader_charge_e": 1.16, "cell's_moment_μB": 0.0, "highest_filled_level": {"over_the_film's_valence_edge_eV": -0.79, "share_on_the_guest": 0.73}, "lowest_empty_level": {"over_the_film's_valence_edge_eV": 1.34, "share_on_the_guest": 0.72}}, "cell 2": {"charge_correction_in_that_eV": 1.79, "film's_bonds_changed": "none", "neighbours_Å": "O 2.13, O 2.14, O 2.15, O 2.22, O 2.23, O 2.35", "guest's_Bader_charge_e": 1.17, "cell's_moment_μB": 0.0, "highest_filled_level": {"over_the_film's_valence_edge_eV": -0.33, "share_on_the_guest": 0.78}, "lowest_empty_level": {"over_the_film's_valence_edge_eV": 1.86, "share_on_the_guest": 0.73}}, "cell 3": {"charge_correction_in_that_eV": 1.85, "film's_bonds_changed": "none", "neighbours_Å": "O 2.25, O 2.27, O 2.38, O 2.45, O 2.55", "guest's_Bader_charge_e": 1.39, "cell's_moment_μB": 4.0, "guest's_Hirshfeld_moment_μB": 3.44, "highest_filled_level": {"over_the_film's_valence_edge_eV": -1.29, "share_on_the_guest": 0.86}, "lowest_empty_level": {"over_the_film's_valence_edge_eV": 0.09, "share_on_the_guest": 0.83}}}}}, "doubts": ["Some of these results are doubtful; see the notes after them."], "notes_on_the_results": {"doubts": ["At charge 0, the cells' sites rank quite differently in PBEsol and DD-PBE0 than in r²SCAN, so the mean there is probably too high, and its levels unsure.", "At charge +2, the cells' sites rank quite differently in PBEsol and DD-PBE0 than in r²SCAN, so the mean there is probably too high, and its levels unsure."]}, "run_times": ["the guest's starting places, by geometry alone, 3 runs: 18 s each on 4 vCPUs (Intel Xeon).", "relaxations with a learned potential, and not DFT, 24 runs (126 atoms): 4 to 29 s each on one shared H100.", "relaxations at each charge, in r²SCAN at the searches' cutoff, in our DFT code, 3 runs (126 atoms): 328 to 361 s each on one H200.", "single points in r²SCAN, then r²SCAN+rVV10, then PBEsol, with the search for lower states, in our DFT code, 15 runs (125 to 126 atoms): 50 to 1,052 s each on 8 vCPUs (AMD EPYC, Intel Xeon).", "single points in HSE06, then DD-PBE0, with the search for lower states, in our DFT code, 15 runs (125 to 126 atoms): 14 to 63 s each on one H200.", "relaxations at each charge, in r²SCAN at the searches' cutoff, in our DFT code, 2 runs (126 atoms): 872 to 1,264 s each on 4 vCPUs (AMD EPYC).", "relaxations of the film with the guest taken out, in r²SCAN at the searches' cutoff, in our DFT code, 3 runs (125 atoms): 261 to 547 s each on 4 vCPUs (AMD EPYC).", "single points in r²SCAN, with the search for lower states, in our DFT code (125 atoms): 45 s on 8 vCPUs (AMD EPYC).", "the free atom in r²SCAN, in our DFT code (1 atoms): 29 s on 8 vCPUs (AMD EPYC).", "the free atom in r²SCAN+rVV10, in our DFT code (1 atoms): 34 s on 8 vCPUs (AMD EPYC).", "the free atom in PBEsol, in our DFT code (1 atoms): 9 s on 8 vCPUs (AMD EPYC).", "the free atom in HSE06, in our DFT code (1 atoms): 70 s on 8 vCPUs (AMD EPYC).", "the free atom in DD-PBE0, in our DFT code (1 atoms): 108 s on 8 vCPUs (AMD EPYC).", "the guest's own crystal, relaxed in r²SCAN, in our DFT code (2 atoms): 16 s on 8 vCPUs (AMD EPYC).", "the guest's own crystal, relaxed in r²SCAN+rVV10, in our DFT code (2 atoms): 17 s on 8 vCPUs (AMD EPYC).", "the guest's own crystal, relaxed in PBEsol, in our DFT code (2 atoms): 9 s on 8 vCPUs (AMD EPYC)."]}